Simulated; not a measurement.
{"formula": "Mn6(PO4)4·H2O", "space_group": "Cc", "property": "magnetic ordering temperature, exchange couplings and magnons", "method": {"name": "r²SCAN+U (U = 1.7 eV on Mn) fit to collinear orders' energies, with a classical Monte Carlo", "program": "The DFT code and UppASD 6.0.2", "known_error": "On oxides and fluorides with a U it was mostly too low, and came within a quarter of the measured ordering temperature for 7 of 9 in our first test but only 1 of 11 in a second, where it gave 0.1 to 2 times the measured one, and it was far too high for a ferromagnetic iodide."}, "notes": ["These values belong to the calculated collinear order, which may well not be the real one, and another order would have others.", "The couplings are from the energies of collinear orders, with the relaxed crystal held. 168 runs were made, in cells of up to 116 atoms. The k-meshes have 8 to 16 points.", "The model leaves out anisotropy, which can hold a collinear order against a small gain.", "The Curie–Weiss temperature is much rougher than an ordering temperature, and can have the wrong sign where couplings compete.", "A coupling's neighbours are the number of such pairs that an atom of its first site has, on average.", "With the same couplings, quantum spins S would have mean-field and Curie–Weiss temperatures (S + 1)/S times as large as these classical ones.", "With a U the couplings and magnons may still be too strong. Classical spins order too low, which can hide that in the temperature.", "An element's sites are numbered as they come in the structure.", "The remaining notes are on the crystal's structure and ground state.", "In our tests on oxides of divalent Mn or Ni, the gap in r²SCAN with a U was mostly too narrow, by up to 1.8 eV.", "r²SCAN+U can choose the wrong magnetic order, or give one to a crystal that really has none."], "caution": "Some of these results are doubtful; see the notes after them.", "structure": {"cell": {"a": 9.342, "b": 17.477, "c": 8.159, "beta": 92.68}, "sites": [["Mn", "4a", 0, 0.084, 0], ["Mn", "4a", 0.03, 0.4147, 0.0354], ["Mn", "4a", 0.2089, 0.1194, 0.3592], ["Mn", "4a", 0.2547, 0.2976, 0.586], ["Mn", "4a", 0.2947, 0.1877, 0.9322], ["Mn", "4a", 0.357, 0.6276, 0.6222], ["H", "4a", 0.527, 0.0771, 0.8873], ["H", "4a", 0.5107, 0.0748, 0.0751], ["P", "4a", 0.0793, 0.2546, 0.2341], ["P", "4a", 0.1769, 0.0506, 0.6697], ["P", "4a", 0.2515, 0.4687, 0.7699], ["P", "4a", 0.4725, 0.2396, 0.2882], ["O", "4a", 0.0589, 0.0835, 0.5496], ["O", "4a", 0.1011, 0.4971, 0.7115], ["O", "4a", 0.1255, 0.1855, 0.1292], ["O", "4a", 0.1369, 0.2587, 0.7881], ["O", "4a", 0.1386, 0.3307, 0.1725], ["O", "4a", 0.1425, 0.2356, 0.4071], ["O", "4a", 0.149, 0.0355, 0.1883], ["O", "4a", 0.1774, 0.0893, 0.8389], ["O", "4a", 0.2333, 0.4256, 0.9327], ["O", "4a", 0.3127, 0.412, 0.6441], ["O", "4a", 0.3175, 0.0657, 0.584], ["O", "4a", 0.3563, 0.464, 0.297], ["O", "4a", 0.407, 0.2531, 0.1134], ["O", "4a", 0.4149, 0.2392, 0.7354], ["O", "4a", 0.4157, 0.3072, 0.3901], ["O", "4a", 0.4249, 0.161, 0.3524], ["O", "4a", 0.4899, 0.1064, 0.9774]], "relaxed_in": "r²SCAN+U (U = 1.7 eV on Mn)", "starting_structure": "a measured one from the Crystallography Open Database"}, "values": {"neel_temperature_K": null, "mean_field_temperature_K": null, "curie_weiss_temperature_K": -45, "model_keeps_the_order": false, "magnon_bandwidth_meV": null, "mean_spins_with_what_they_induce_μB": {"Mn1": 5.0, "Mn2": 5.0, "Mn3": 5.0, "Mn4": 5.0, "Mn5": 5.0, "Mn6": 5.0}, "chief_couplings": [{"pair": "Mn1–Mn4", "distance_Å": 3.19, "neighbours": 1, "spins": "opposed", "J_meV": -3.63}, {"pair": "Mn1–Mn4", "distance_Å": 5.64, "neighbours": 1, "spins": "parallel", "J_meV": 0.01}, {"pair": "Mn1–Mn4", "distance_Å": 6.4, "neighbours": 1, "spins": "parallel", "J_meV": -0.2}, {"pair": "Mn1–Mn4", "distance_Å": 6.43, "neighbours": 1, "spins": "parallel", "J_meV": -0.15}, {"pair": "Mn1–Mn4", "distance_Å": 7.11, "neighbours": 1, "spins": "opposed", "J_meV": 0.0}, {"pair": "Mn1–Mn4", "distance_Å": 7.35, "neighbours": 1, "spins": "opposed", "J_meV": 0.0}, {"pair": "Mn2–Mn6", "distance_Å": 3.19, "neighbours": 1, "spins": "opposed", "J_meV": -1.99}, {"pair": "Mn2–Mn6", "distance_Å": 5.96, "neighbours": 1, "spins": "parallel", "J_meV": -0.35}, {"pair": "Mn2–Mn6", "distance_Å": 6.22, "neighbours": 1, "spins": "parallel", "J_meV": -0.3}, {"pair": "Mn2–Mn6", "distance_Å": 6.4, "neighbours": 1, "spins": "opposed", "J_meV": -0.35}, {"pair": "Mn2–Mn6", "distance_Å": 6.69, "neighbours": 1, "spins": "parallel", "J_meV": -0.51}, {"pair": "Mn2–Mn6", "distance_Å": 7.17, "neighbours": 1, "spins": "parallel", "J_meV": 0.0}, {"pair": "Mn2–Mn3", "distance_Å": 3.32, "neighbours": 1, "spins": "parallel", "J_meV": 0.31}, {"pair": "Mn2–Mn3", "distance_Å": 5.43, "neighbours": 1, "spins": "opposed", "J_meV": -0.2}, {"pair": "Mn2–Mn3", "distance_Å": 6.0, "neighbours": 1, "spins": "opposed", "J_meV": -0.35}, {"pair": "Mn2–Mn3", "distance_Å": 6.6, "neighbours": 1, "spins": "parallel", "J_meV": 0.01}, {"pair": "Mn1–Mn5", "distance_Å": 3.36, "neighbours": 1, "spins": "parallel", "J_meV": -0.89}, {"pair": "Mn1–Mn5", "distance_Å": 5.72, "neighbours": 1, "spins": "opposed", "J_meV": 0.04}, {"pair": "Mn1–Mn5", "distance_Å": 6.34, "neighbours": 1, "spins": "opposed", "J_meV": -0.19}, {"pair": "Mn1–Mn5", "distance_Å": 6.45, "neighbours": 1, "spins": "opposed", "J_meV": -0.22}, {"pair": "Mn1–Mn5", "distance_Å": 6.83, "neighbours": 1, "spins": "parallel", "J_meV": 0.0}, {"pair": "Mn1–Mn5", "distance_Å": 7.2, "neighbours": 1, "spins": "parallel", "J_meV": -0.01}, {"pair": "Mn1–Mn5", "distance_Å": 7.27, "neighbours": 1, "spins": "opposed", "J_meV": -0.01}, {"pair": "Mn1–Mn6", "distance_Å": 3.39, "neighbours": 1, "spins": "parallel", "J_meV": -1.06}, {"pair": "Mn1–Mn6", "distance_Å": 4.07, "neighbours": 1, "spins": "opposed", "J_meV": 0.02}, {"pair": "Mn1–Mn6", "distance_Å": 5.36, "neighbours": 1, "spins": "parallel", "J_meV": -0.23}, {"pair": "Mn1–Mn6", "distance_Å": 6.1, "neighbours": 1, "spins": "opposed", "J_meV": -0.06}, {"pair": "Mn4–Mn5", "distance_Å": 3.42, "neighbours": 1, "spins": "parallel", "J_meV": 0.92}, {"pair": "Mn4–Mn5", "distance_Å": 4.43, "neighbours": 1, "spins": "opposed", "J_meV": -0.22}, {"pair": "Mn4–Mn5", "distance_Å": 5.26, "neighbours": 1, "spins": "opposed", "J_meV": 0.03}, {"pair": "Mn4–Mn5", "distance_Å": 5.7, "neighbours": 1, "spins": "parallel", "J_meV": -1.37}, {"pair": "Mn1–Mn3", "distance_Å": 3.5, "neighbours": 1, "spins": "opposed", "J_meV": -1.52}, {"pair": "Mn1–Mn3", "distance_Å": 4.24, "neighbours": 1, "spins": "parallel", "J_meV": -0.25}, {"pair": "Mn1–Mn3", "distance_Å": 5.7, "neighbours": 1, "spins": "opposed", "J_meV": -0.23}, {"pair": "Mn1–Mn3", "distance_Å": 5.94, "neighbours": 1, "spins": "parallel", "J_meV": -0.09}, {"pair": "Mn5–Mn6", "distance_Å": 3.62, "neighbours": 1, "spins": "opposed", "J_meV": -4.78}, {"pair": "Mn5–Mn6", "distance_Å": 4.82, "neighbours": 1, "spins": "parallel", "J_meV": -0.21}, {"pair": "Mn5–Mn6", "distance_Å": 6.03, "neighbours": 1, "spins": "parallel", "J_meV": -0.09}, {"pair": "Mn5–Mn6", "distance_Å": 7.08, "neighbours": 1, "spins": "opposed", "J_meV": -0.01}, {"pair": "Mn5–Mn6", "distance_Å": 7.4, "neighbours": 1, "spins": "opposed", "J_meV": -0.03}, {"pair": "Mn3–Mn4", "distance_Å": 3.64, "neighbours": 1, "spins": "opposed", "J_meV": -5.05}, {"pair": "Mn3–Mn4", "distance_Å": 4.92, "neighbours": 1, "spins": "parallel", "J_meV": -0.19}, {"pair": "Mn3–Mn4", "distance_Å": 5.84, "neighbours": 1, "spins": "parallel", "J_meV": -0.16}, {"pair": "Mn3–Mn4", "distance_Å": 7.07, "neighbours": 1, "spins": "opposed", "J_meV": -0.04}, {"pair": "Mn3–Mn5", "distance_Å": 3.8, "neighbours": 1, "spins": "opposed", "J_meV": -1.62}, {"pair": "Mn3–Mn5", "distance_Å": 4.85, "neighbours": 1, "spins": "opposed", "J_meV": -0.2}, {"pair": "Mn3–Mn5", "distance_Å": 5.19, "neighbours": 1, "spins": "parallel", "J_meV": -0.14}, {"pair": "Mn3–Mn5", "distance_Å": 5.46, "neighbours": 1, "spins": "parallel", "J_meV": -0.01}, {"pair": "Mn3–Mn5", "distance_Å": 6.43, "neighbours": 1, "spins": "parallel", "J_meV": -0.28}, {"pair": "Mn3–Mn6", "distance_Å": 4.01, "neighbours": 1, "spins": "opposed", "J_meV": -3.62}, {"pair": "Mn3–Mn6", "distance_Å": 5.05, "neighbours": 1, "spins": "parallel", "J_meV": -0.21}, {"pair": "Mn3–Mn6", "distance_Å": 5.71, "neighbours": 1, "spins": "parallel", "J_meV": -0.17}, {"pair": "Mn3–Mn6", "distance_Å": 6.33, "neighbours": 1, "spins": "opposed", "J_meV": -0.02}, {"pair": "Mn3–Mn6", "distance_Å": 6.72, "neighbours": 1, "spins": "opposed", "J_meV": -0.03}, {"pair": "Mn4–Mn6", "distance_Å": 4.16, "neighbours": 1, "spins": "opposed", "J_meV": -1.62}, {"pair": "Mn4–Mn6", "distance_Å": 4.62, "neighbours": 1, "spins": "opposed", "J_meV": -0.02}, {"pair": "Mn4–Mn6", "distance_Å": 4.78, "neighbours": 1, "spins": "parallel", "J_meV": -0.19}, {"pair": "Mn4–Mn6", "distance_Å": 5.85, "neighbours": 1, "spins": "parallel", "J_meV": -0.01}, {"pair": "Mn4–Mn6", "distance_Å": 6.36, "neighbours": 1, "spins": "parallel", "J_meV": -0.34}, {"pair": "Mn2–Mn5", "distance_Å": 4.38, "neighbours": 1, "spins": "opposed", "J_meV": -0.05}, {"pair": "Mn2–Mn5", "distance_Å": 5.3, "neighbours": 1, "spins": "parallel", "J_meV": -0.08}, {"pair": "Mn2–Mn5", "distance_Å": 5.59, "neighbours": 1, "spins": "opposed", "J_meV": -0.05}, {"pair": "Mn2–Mn4", "distance_Å": 4.54, "neighbours": 1, "spins": "opposed", "J_meV": -0.03}, {"pair": "Mn2–Mn4", "distance_Å": 4.77, "neighbours": 1, "spins": "parallel", "J_meV": -0.13}, {"pair": "Mn2–Mn4", "distance_Å": 5.28, "neighbours": 1, "spins": "parallel", "J_meV": -0.12}, {"pair": "Mn2–Mn4", "distance_Å": 5.46, "neighbours": 1, "spins": "opposed", "J_meV": -0.04}, {"pair": "Mn1–Mn1", "distance_Å": 5.03, "neighbours": 2, "spins": "opposed", "J_meV": -0.03}, {"pair": "Mn2–Mn2", "distance_Å": 5.05, "neighbours": 2, "spins": "opposed", "J_meV": -0.34}, {"pair": "Mn1–Mn2", "distance_Å": 5.31, "neighbours": 1, "spins": "parallel", "J_meV": -0.2}, {"pair": "Mn1–Mn2", "distance_Å": 5.67, "neighbours": 1, "spins": "opposed", "J_meV": 0.0}, {"pair": "Mn1–Mn2", "distance_Å": 5.76, "neighbours": 1, "spins": "parallel", "J_meV": -0.06}, {"pair": "Mn1–Mn2", "distance_Å": 5.79, "neighbours": 1, "spins": "parallel", "J_meV": -0.19}, {"pair": "Mn1–Mn2", "distance_Å": 6.34, "neighbours": 1, "spins": "opposed", "J_meV": -0.14}, {"pair": "Mn1–Mn2", "distance_Å": 6.37, "neighbours": 1, "spins": "opposed", "J_meV": -0.21}, {"pair": "Mn3–Mn3", "distance_Å": 5.84, "neighbours": 2, "spins": "opposed", "J_meV": -0.17}, {"pair": "Mn6–Mn6", "distance_Å": 6.04, "neighbours": 2, "spins": "opposed", "J_meV": -0.02}, {"pair": "Mn4–Mn4", "distance_Å": 6.28, "neighbours": 2, "spins": "opposed", "J_meV": -0.27}, {"pair": "Mn4–Mn4", "distance_Å": 6.56, "neighbours": 2, "spins": "opposed", "J_meV": -0.28}, {"pair": "Mn5–Mn5", "distance_Å": 6.44, "neighbours": 2, "spins": "opposed", "J_meV": -0.21}, {"pair": "Mn5–Mn5", "distance_Å": 6.71, "neighbours": 2, "spins": "opposed", "J_meV": -0.26}]}, "ground_state": {"method": "r²SCAN+U", "program": "dft", "energy_above_hull_meV_per_atom": 0, "magnetic_order": "antiferromagnetic"}, "notes_on_the_results": {"notes": ["They are fitted to E = −Σ J e·e over pairs of unit vectors, so a positive J favours parallel spins. There are 87 couplings, out to 7.4 Å, which take in those of longer bonds. Of the couplings, 7 are too small to tell from none, and taken as none. The fit misses the energies by 0.00 meV per spin, where those energies span 9.4 meV per spin.", "All of one atom's couplings add up to: Mn1 +2.89, Mn2 +2.46, Mn3 +12.0, Mn4 +9.78, Mn5 +6.10, Mn6 +8.88 meV. In such a sum each counts as positive where it favours this order. In the model, parallel spins lie 9.3 meV per spin above this order, with the structure held.", "Cooled in UppASD, the model ends in a spiral or canted state, 0.28 meV per spin below this order. That gain is 7.4% of the cooled state's energy. In that state the Mn2–Mn6 pairs at 5.96 Å that are parallel in this order have a mean cosine of −0.98, and the Mn2–Mn6 pairs at 6.69 Å that are parallel in this order have a mean cosine of −1.00.", "In a classical Monte Carlo (UppASD) the cooled state orders at 10 K, against 34 K in mean field. Since that state isn't the collinear order that was calculated, neither of its temperatures is given as a value."]}, "run_times": {"this_property": ["r²SCAN+U single point, 168 runs (spin-polarised): from 17 s (58 atoms, 16 k-points) to 2.0 min (116 atoms, 12 k-points) on 16 vCPUs, summing to 2.2 h.", "UppASD, classical Heisenberg Monte Carlo temperature scan with the model's ground state (12 spins and 160 couplings per cell, supercells of some thousands of spins): 31 s on 16 vCPUs (AMD EPYC).", "Together these used 35 vCPU-hours."]}}